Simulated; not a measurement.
{"formula": "C10H6N2O4S2", "space_group": "P2_1/c", "property": "spin–orbit splittings at the band edges", "method": {"name": "r²SCAN with spin–orbit coupling", "program": "dft", "known_error": "In our tests on 11 semiconductors with no atom heavier than tellurium, r²SCAN's split-off energies were typically 5% under the measured ones (in Carrier and Wei, arXiv:cond-mat/0403409), while its gaps are usually too narrow, and its spin splittings have had only one test against measurement (Sakano et al., arXiv:1205.3005)."}, "notes": ["The bands, and so the gap, were made self-consistent with spin–orbit coupling, with no atom moved.", "The crystal has an inversion, which with time reversal keeps every level twofold, so no band's spins are split.", "Coordinates of k are in the reciprocal axes of the conventional cell."], "caution": "The crystal's structure or ground state is in some doubt; see the notes after the results.", "values": {"r²SCAN_gap_without_the_coupling_eV": 1.06, "r²SCAN_gap_with_the_coupling_eV": 1.06, "valence_top_at": "near k = (0.25, 0.37, −0.67)", "conduction_bottom_at": "near k = (0, 0.33, 0)", "valence_spin_splitting_meV": 0, "valence_spin_splitting_coefficient_α_eV_Å": 0, "conduction_spin_splitting_meV": 0, "conduction_spin_splitting_coefficient_α_eV_Å": 0}, "structure": {"cell": {"a": 8.638, "b": 5.11, "c": 14.127, "beta": 122.37}, "sites": [["C", "4e", 0.0375, 0.179, 0.0896], ["C", "4e", 0.1024, 0.1615, 0.6927], ["C", "4e", 0.1607, 0.5118, 0.6145], ["C", "4e", 0.3068, 0.009, 0.2362], ["C", "4e", 0.36, 0.1886, 0.8913], ["H", "4e", 0.2681, 0.1974, 0.9222], ["H", "4e", 0.4096, -0.0105, 0.8976], ["H", "4e", 0.4755, 0.1802, 0.4397], ["O", "4e", 0.029, 0.53, 0.2021], ["O", "4e", 0.4352, 0.6377, 0.7901], ["N", "4e", 0.264, 0.2269, 0.2761], ["S", "4e", 0.169, 0.758, 0.5323]], "relaxed_in": "r²SCAN+rVV10", "starting_structure": "a measured one from the Crystallography Open Database"}, "ground_state": {"method": "r²SCAN+rVV10", "program": "dft", "energy_above_hull_meV_per_atom": 260, "magnetic_order": "none"}, "notes_on_the_results": {"notes": ["Without the coupling, neither edge is a threefold level that lies clear of the other bands, so no split-off energy is given.", "The remaining notes are on the crystal's structure and ground state.", "Its volume ends 7% smaller than in the measured structure from which it began. The calculation leaves out thermal and zero-point expansion.", "In our tests on crystals of molecules, so narrow a gap in r²SCAN+rVV10 was typically 25 to 40% narrower than HSE06's, which may itself be too narrow."]}, "run_times": {"this_property": ["r²SCAN single point, 2 runs (48 atoms): 8 s (24 k-points) and 15 s (80 k-points) on 16 vCPUs (Intel Xeon).", "r²SCAN single point with band energies, 2 runs (48 atoms, 24 k-points): 24 s (bands at 57 k-points) and 36 s (bands at 46 k-points) on 16 vCPUs (Intel Xeon).", "r²SCAN+SOC single point with band energies (48 atoms, 24 k-points, with a search for the band edges over many further k-points): 50 s on 16 vCPUs (Intel Xeon).", "Together these used 35 vCPU-minutes."]}}